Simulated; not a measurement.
{"formula": "Nb3WMo4", "space_group": "P4/mmm", "property": "optical response and colour of a metal", "method": {"name": "r²SCAN", "program": "dft", "known_error": "In our tests on 21 metals, its reflectance near 633 nm missed the measured one by 4 percentage points in the median, but by 19 to 28 in copper, TiN and AuAl₂, and in an earlier test by 38 in VN."}, "notes": ["The spectrum is that of independent particles, without local fields or spin–orbit coupling. The free electrons' damping isn't calculated, but taken as 0.1 eV. The transitions between bands are smeared by 0.1 eV, and their lifetimes, which would smooth peaks and dips, are left out.", "A reflectance is a flat surface's at normal incidence, and the colour is that of its mirror reflection in daylight. They and ε are means over polarisations. The film is free-standing and has that mean ε, and the sunlight is AM1.5G. The sphere is far smaller than the wavelength, and a value for a range is a mean over photon energy. The dip is the lowest clear local minimum from 390 to 750 nm, and its place is only rough.", "The lowest plasmon is taken as the first energy at which ε₁ rises through zero with an ε₂ under 2, or under 5 if that zero is sharp. The strongest peak of energy loss can lie far higher. Over 8 eV ε₁ often grazes zero, so the plasmon can be many eV wide, and another zero could have counted. Its energy hasn't been tested against measurement."], "caution": "The crystal's structure or ground state is in some doubt; see the notes after the results.", "values": {"unscreened_plasma_energy_of_free_electrons_eV": 7.89, "polarisation_of_plasmon_and_onset": "none, as they are those of the mean ε", "lowest_plasmon_eV": 11.02, "interband_onset_eV": null, "reflectance_percent": {"450 nm": 58, "550 nm": 53, "633 nm": 57, "650 nm": 59}, "permittivity_at_633_nm": {"ε1": -3.1, "ε2": 21}, "dip_in_reflectance": {"wavelength_nm": 550, "reflectance_percent": 53}, "interband_ε2": {"0.5 eV": 26, "0.75 eV": 31, "1 eV": 31, "1.25 eV": 32, "1.5 eV": 33, "2 eV": 20, "3 eV": 21, "5 eV": 21}, "plasmonic_quality_−ε1/ε2_at_633_nm": 0.15, "colour_CIELAB": {"L*": 79, "a*": 3, "b*": -3, "C*": 4}, "sunlight_absorbed_by_an_opaque_piece_percent": 33, "daylight_through_a_10_nm_film_percent": 19, "width_of_hyperbolic_range_eV": 0.0, "absorption_of_a_small_sphere_in_water_um2_per_um3": {"400 to 700 nm": 11, "700 to 1350 nm": 3.8}, "mean_interband_ε2_from_800_to_2500_nm": 31}, "structure": {"cell": {"a": 4.529, "c": 6.406}, "sites": [["Nb", "1a", 0, 0, 0], ["Nb", "1b", 0, 0, 0.5], ["Nb", "1c", 0.5, 0.5, 0], ["W", "1d", 0.5, 0.5, 0.5], ["Mo", "4i", 0, 0.5, 0.2528]], "relaxed_in": "r²SCAN", "starting_structure": "a guess, made by putting other elements into another crystal's structure, and relaxing or resizing it with learned potentials"}, "ground_state": {"method": "r²SCAN", "program": "dft", "energy_above_hull_meV_per_atom": 1, "magnetic_order": "none"}, "notes_on_the_results": {"notes": ["The mean ε₁ first rises through zero at 2.10 eV, but with an ε₂ of 21 that is too damped to count as a plasmon. The lowest zero that is sharp, or has little loss, is the plasmon at 11.02 eV.", "Up to 8 eV, the mean ε₂ of the transitions between bands has local peaks of 26 at 2.6 eV and 24 at 4.3 eV. It is already over 1 at 0.3 eV, the lowest energy that is looked at, so no onset is given. A clear window, in which it stays under 1 just above the plasmon, is looked for only where the plasmon lies under 5 eV.", "The absorption of a small sphere of it in water has no strong, clear peak between 0.5 and 5 eV, but rises to 25 μm² per μm³ by 5 eV. The sphere's plasmon needs ε₁ near −3.5 and a small ε₂.", "The remaining notes are on the crystal's structure and ground state.", "Learned potentials relaxed some other structures of this formula and put them higher, and DFT didn't calculate them, so one may still be lower."]}, "run_times": {"this_property": ["r²SCAN single point with independent-particle optics (8 atoms, 490 k-points, 245-point k-mesh for the optics, 136 bands, k·p interpolation between the k-points): 66 s on 4 vCPUs (AMD EPYC)."]}}